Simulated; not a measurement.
{"step": "Al(CH3)2ClF* → Al(CH3)ClF* + CH3*", "face": "D0₂₃-ZrAl₃(110)", "about": "Part of a network of reactions for the thermal atomic layer deposition of ZrAl3 on itself. The slab was cut from the crystal at rev-vdW-DF2's lattice (a = 4.007, c = 17.296 Å), and is 8.6 Å thick, with its lowest 57% of atoms held and Al outermost. In rev-vdW-DF2 it had the lowest surface energy of 26 endings of 5 low-index faces that aren't polar, each in its smallest cell, at chemical potentials midway between those of the film's equilibria with its two neighbouring solids. In rev-vdW-DF2's tests of this slab with Cl, CO and an adatom, a finer k-mesh than the energies' moved an energy of adsorption by up to 0.03 eV (1.9%), a wider cell (where the site was the same) by 0.01 eV (0.7%), and more held layers by 0.05 eV (3.6%), where the percentages are of those energies' mean size. The film is taken to be this form of the crystal, though it may grow in another, or be amorphous.", "method": "Plane-wave PAW DFT in our DFT code. rev-vdW-DF2 made the structures and vibrations, from starts that learned potentials proposed, and r²SCAN+rVV10, optB88-vdW and RPBE are single points on those structures. optB88-vdW is close kin to rev-vdW-DF2, so their agreement shows little, and RPBE has no dispersion, so it binds large fragments too weakly. A star marks what is adsorbed. Each fragment is alone in its cell on a clean face, where a film that grows is crowded and rough. Energies are electronic, with no zero-point energy unless they say so. The slab is Al66Zr18, with its lowest 48 atoms held, in a cell of 1.47 nm² by 27.5 Å, with a dipole correction. Its k-mesh is 2×2 shifted for structures and 3×3 shifted for energies, which are extrapolated from a Gaussian smearing of 0.2 eV. Each energy had a search for lower electronic states. rev-vdW-DF2's also tested for a magnet, and the other methods have spin only where it found one. Wavenumbers are with the slab held still, so by the reduced mass the stretch of a bond to one of its atoms is too low, by up to about half where that atom is much the lighter. Reactants and products are each at their lowest found, and apart, from runs that aren't among those timed here. Atoms count as bonded within 1.22 times the sum of their covalent radii plus 0.1 Å, and hollows of different stacking aren't told apart.", "search": "The learned potential PET-MAD began 18 scans and 40 guesses with the bonds half made, and refined the lowest, which it also tried at 24 other places. Another learned potential climbed from 32 copies of the lowest tops. DFT tried 3 of the lowest paths, and a lower one may exist. Moves between sites and conformers are taken to be faster than the step. One calculator jumped between all these structures, which is the likely cause of any warning on its trajectory's energy.", "known_errors": ["Against 15 barriers of small molecules on Ru, Rh, Ir and NiAl, derived from measurements (three are those of functionals that match molecular beams, one of them RPBE), the mean absolute error was 0.41 eV (46% of the mean size) in rev-vdW-DF2, 0.50 (55%) in r²SCAN+rVV10, 0.35 (39%) in optB88-vdW and 0.16 (18%) in RPBE. On average rev-vdW-DF2 put the 7 from the gas 0.56 eV (77%) too low, the 5 splittings on the surface 0.29 eV (31%) too low and the 3 recombinations 0.28 eV (22%) too high. In rev-vdW-DF2, 29 differences between them of over 0.2 eV (0.87 on average) were 58% off, and 86% had the right sign. So rev-vdW-DF2 missed our pass mark (0.2 eV and 25%, with differences under 50% off and 85% right in sign). RPBE met it. Trends between faces are barely tested. No measured case had a halogen, a precursor or a large ligand, or was on Mo or a silicide.", "In all 26 whole reactions that were checked against tabulated enthalpies (of metal halides, carbonyls and RuO₄), all four methods put the way from the gaseous precursor to the film too far uphill, by a mean 1.6 to 1.9 eV a molecule (47% to 57% of the mean size). Their spread doesn't show this error, and how it's shared among the steps is unknown.", "A random 162 steps were searched again on PET-MAD alone, about three times as hard and from another seed. In rev-vdW-DF2 its top was over 0.1 eV lower (about 14% of a typical barrier) in 24, and that much higher in 11. Only 10 of the lower ones were converged saddles that lead to the products, and those were at most 0.5 eV lower.", "As a test of the program alone, VASP made r²SCAN+rVV10 single points on the same structures for 1099 steps of smaller fragments without spin. Its barriers differed from our DFT code's by a mean 0.004 eV (0.6% of their mean size), and by at most 0.03."], "outcome": "The top is a saddle that was converged on DFT's forces, with a negative curvature along its mode. DFT relaxations from its two sides gave the structures before and after it. Those could stop at 0.05 eV/Å, so either may be a shelf and no true minimum.", "top_above_the_reactants_eV": {"rev-vdW-DF2": 0.87, "r²SCAN+rVV10": 0.9, "optB88-vdW": 0.95, "RPBE": 1.08, "range": "0.21 eV, 22% of their mean size (0.08 eV without RPBE)"}, "reaction_energy_eV": {"rev-vdW-DF2": -0.2, "r²SCAN+rVV10": -0.19, "optB88-vdW": -0.09, "RPBE": -0.08, "range": "0.12 eV, 86% of their mean size (0.11 eV without RPBE)", "signs": "agree"}, "rates": {"about": "By transition-state theory, at kT/h over the highest in free energy of the top and the two sides, with no tunnelling, diffusion or count of equivalent paths. Where two fragments meet, a constant is per site, and is to be multiplied by both coverages. The adsorbate's atoms vibrate harmonically on a rigid slab, with imaginary modes and those under 50 cm⁻¹ raised to that, which understates the entropy of what is loosely bound.", "°C": [200, 300, 400], "forward": {"rev-vdW-DF2_zero_point_change_to_the_top_eV": 0.0, "rev-vdW-DF2_prefactor_over_the_top_at_300_°C_per_s": "3.2e+11", "log10_rate_constant_per_s": {"rev-vdW-DF2": [2.2, 3.8, 5.0], "r²SCAN+rVV10": [1.9, 3.6, 4.7], "optB88-vdW": [1.4, 3.2, 4.4], "RPBE": [0.1, 2.1, 3.5], "range": [2.1, 1.7, 1.5], "range_without_RPBE": [0.8, 0.6, 0.6]}}, "backward": {"rev-vdW-DF2_zero_point_change_to_the_top_eV": 0.03, "rev-vdW-DF2_prefactor_over_the_top_at_300_°C_per_s": "3.4e+11", "log10_rate_constant_per_s": {"rev-vdW-DF2": [-0.1, 1.9, 3.3], "r²SCAN+rVV10": [-0.4, 1.6, 3.1], "optB88-vdW": [0.2, 2.2, 3.5], "RPBE": [-1.1, 1.1, 2.6], "range": [1.3, 1.1, 0.9], "range_without_RPBE": [0.6, 0.6, 0.4]}}}, "in_rev-vdW-DF2": {"apart": {"Al(CH3)2ClF*": "Cl to 1 Al; F to 1 Al", "Al(CH3)ClF*": "Al to 4 Al and 1 Zr; Cl to 1 Al; F to 1 Al", "CH3*": "C to 1 Al"}, "along_the_path": {"before": {"eV_against_the_top_on_the_structures_mesh": -0.41, "parting_Al1–C2_Å": 1.96, "bonded": "Cl to 1 Al; F to 1 Al"}, "top": {"eV_against_the_top_on_the_structures_mesh": 0.0, "parting_Al1–C2_Å": 2.17, "bonded": "Al to 1 Al; C to 1 Al; Cl to 1 Al; F to 1 Al"}, "after": {"eV_against_the_top_on_the_structures_mesh": -0.27, "parting_Al1–C2_Å": 3.21, "bonded": "Al to 2 Al and 1 Zr; C to 1 Al; Cl to 1 Al; F to 1 Al"}}, "at_the_top": {"bonds_to_the_slab_Å": {"Al1–Al(s)": [2.81], "C2–Al(s)": [2.22], "Cl10–Al(s)": [2.61], "F11–Al(s)": [1.9]}, "own_bonds_Å": {"Al1–C2": 2.17, "Al1–C6": 1.95, "Al1–Cl10": 2.27, "Al1–F11": 1.84}, "bader_charge_e": -1.11, "bader_charges_e": {"Al1": 2.3, "C2": -0.95, "C6": -0.69, "Cl10": -0.86, "F11": -0.98}, "work_function_eV": {"clean": 4.21, "with_it": 4.25}, "largest_move_of_a_slab_atom_Å": 0.19, "wavenumbers_cm-1": "65i 54 69 87 91 121 143 165 181 185 253 290 304 340 381 446 570 632 649 676 709 1191 1199 1376 1381 1405 1411 2906 2930 2956 2999 3015 3021", "structure_Å": "Al1 0.00 0.00 2.28; C2 -1.84 1.14 2.30; H3 -2.54 0.40 2.70; H4 -2.46 1.94 1.85; H5 -1.33 1.66 3.12; C6 -0.29 -0.91 3.99; H7 0.64 -1.38 4.35; H8 -1.03 -1.73 3.86; H9 -0.67 -0.24 4.77; Cl10 1.31 1.85 2.32; F11 1.17 -1.23 1.57; Al(s) -1.53 0.91 0.11; Al(s) 0.62 2.96 0.05; Al(s) 1.56 -1.95 -0.14"}}, "run_times": ["a search for a fragment's poses with the learned potential PET-MAD (95 atoms): 732 s on 16 vCPUs (Intel Xeon).", "a search for a step's saddles with the learned potential PET-MAD (95 atoms): 1,925 s on 16 vCPUs (Intel Xeon).", "rev-vdW-DF2 search for a saddle and its ends in our DFT code, with the learned potential PET-MAD choosing the steps, 2 runs (95 atoms): 608 to 1,502 s each on 16 vCPUs (AMD EPYC, Intel Xeon).", "rev-vdW-DF2 relaxation of a slab in our DFT code (84 atoms): 34 s on 16 vCPUs (Intel Xeon).", "rev-vdW-DF2 single point on a slab in our DFT code, with a search for lower electronic states, 3 runs (84 to 95 atoms): 20 to 343 s each on 16 vCPUs (AMD EPYC, Intel Xeon).", "r²SCAN+rVV10 single point on a slab in our DFT code, with a search for lower electronic states, 2 runs (84 to 95 atoms): 112 to 190 s each on 16 vCPUs (AMD EPYC, Intel Xeon).", "optB88-vdW single point on a slab in our DFT code, with a search for lower electronic states, 2 runs (84 to 95 atoms): 71 to 160 s each on 16 vCPUs (AMD EPYC, Intel Xeon).", "RPBE single point on a slab in our DFT code, with a search for lower electronic states, 2 runs (84 to 95 atoms): 30 to 38 s each on 16 vCPUs (AMD EPYC).", "searches for saddles and their ends with a learned potential, and not DFT (95 atoms): 10 s on one shared H100.", "rev-vdW-DF2 force constants of an adsorbate by finite differences in our DFT code, 2 runs (95 atoms): 435 to 536 s each on 16 vCPUs (AMD EPYC, Intel Xeon)."]}